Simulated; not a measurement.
{"formula": "TiCr2", "space_group": "P6_3/mmc", "property": "optical response and colour of a metal", "method": {"name": "r²SCAN", "program": "dft", "known_error": "In our tests on 21 metals, its reflectance near 633 nm missed the measured one by 4 percentage points in the median, but by 19 to 28 in copper, TiN and AuAl₂, and in an earlier test by 38 in VN."}, "notes": ["The spectrum is that of independent particles, without local fields or spin–orbit coupling. The free electrons' damping isn't calculated, but taken as 0.1 eV. The transitions between bands are smeared by 0.1 eV, and their lifetimes, which would smooth peaks and dips, are left out.", "A reflectance is a flat surface's at normal incidence, and the colour is that of its mirror reflection in daylight. They and ε are means over polarisations. The film is free-standing and has that mean ε, and the sunlight is AM1.5G. The sphere is far smaller than the wavelength, and a value for a range is a mean over photon energy.", "The lowest plasmon is taken as the first energy at which ε₁ rises through zero with an ε₂ under 2, or under 5 if that zero is sharp. The strongest peak of energy loss can lie far higher. Over 8 eV ε₁ often grazes zero, so the plasmon can be many eV wide, and another zero could have counted. Its energy hasn't been tested against measurement.", "The remaining notes are on the crystal's structure and ground state.", "A real form can lie above another if it is made at high pressure or temperature. DFT can also misrank two forms, as r²SCAN puts rutile above anatase, and hcp Co above bcc.", "r²SCAN puts the magnetic metals Cr, Fe and Co too low in energy beside many of their compounds, so one that has been made can seem unstable, most of all where that element is among its competing phases."], "caution": "The crystal's structure or ground state is in some doubt; see the notes after the results.", "structure": {"cell": {"a": 4.836, "c": 15.685}, "sites": [["Ti", "4e", 0, 0, 0.0947], ["Ti", "4f", "1/3", "2/3", 0.1564], ["Cr", "4f", "1/3", "2/3", 0.6235], ["Cr", "6g", 0.5, 0, 0], ["Cr", "6h", 0.8365, 0.673, 0.25]], "relaxed_in": "r²SCAN", "starting_structure": "a measured one from the Crystallography Open Database"}, "values": {"unscreened_plasma_energy_of_free_electrons_eV": 3.37, "least_unscreened_plasma_energy_over_polarisations_eV": 3.01, "polarisation_of_plasmon_and_onset": "across c", "lowest_plasmon_eV": 10.28, "interband_onset_eV": null, "reflectance_percent": {"450 nm": 60, "550 nm": 63, "633 nm": 65, "650 nm": 66}, "permittivity_at_633_nm": {"ε1": -4.1, "ε2": 38}, "interband_ε2": {"0.5 eV": 53, "0.75 eV": 53, "1 eV": 50, "1.25 eV": 53, "1.5 eV": 56, "2 eV": 37, "3 eV": 22, "5 eV": 9.0}, "plasmonic_quality_−ε1/ε2_at_633_nm": 0.11, "colour_CIELAB": {"L*": 83, "a*": 1, "b*": 3, "C*": 3}, "sunlight_absorbed_by_an_opaque_piece_percent": 36, "daylight_through_a_10_nm_film_percent": 12, "width_of_hyperbolic_range_eV": 0.0, "absorption_of_a_small_sphere_in_water_um2_per_um3": {"400 to 700 nm": 9.4, "700 to 1350 nm": 2.4}, "mean_interband_ε2_from_800_to_2500_nm": 53}, "ground_state": {"method": "r²SCAN", "program": "dft", "energy_above_hull_meV_per_atom": 91, "magnetic_order": "none"}, "notes_on_the_results": {"notes": ["The free electrons' plasma energy is 3.37 eV (3.5 across c and 3.0 along c). The plasmon is given for light polarised across c, where the crystal conducts best. That polarisation's ε₁ first rises through zero at 0.41 eV, but with an ε₂ of 65 that is too damped to count as a plasmon. The lowest zero that is sharp, or has little loss, is the plasmon at 10.28 eV.", "For light polarised across c, the ε₂ of the transitions between bands is already over 1 at 0.3 eV, the lowest energy that is looked at, so no onset is given. A clear window, in which it stays under 1 just above the plasmon, is looked for only where the plasmon lies under 5 eV.", "The absorption of a small sphere of it in water has no strong, clear peak between 0.5 and 5 eV, but rises to 39 μm² per μm³ by 5 eV. The sphere's plasmon needs ε₁ near −3.5 and a small ε₂.", "From 1.59 eV to 1.76 eV, ε₁ is negative for one polarisation and positive for another, and that is the widest of several such stretches. But to count as hyperbolic it has to be larger in size than ε₂ in both, and no such range is 0.05 eV wide. Within that stretch it comes nearest at 1.68 eV, where ε is 4.5 + 50i across c and −4.3 + 52i along c.", "The remaining notes are on the crystal's structure and ground state.", "Its volume ends 6% smaller than in the measured structure from which it began, which is beyond the usual error.", "Another structure of this formula, one from the Materials Project in space group Fd-3m, lies 9 meV per atom below the crystal."]}, "run_times": {"this_property": ["r²SCAN single point with independent-particle optics (24 atoms, 243 k-points, 220 empty bands): 45 min on 16 vCPUs (AMD EPYC)."]}}